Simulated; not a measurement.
{"formula": "MoMnInC", "space_group": "P-3m1", "property": "electric field gradients and quadrupole couplings", "method": {"name": "r²SCAN", "program": "dft", "known_error": "In our tests on 74 crystals, none a known magnet or with a U, 83 quadrupole couplings lay typically 10% from the measured ones, but small ones can be far off, and in four salts with nearly degenerate d orbitals Fe's Mössbauer splittings were mostly 1.6 to 3 times too large."}, "notes": ["The gradients are for atoms at rest. Vzz is the tensor's principal value of largest size. A coupling is the size of eQVzz/h, for the isotope's tabulated quadrupole moment Q (Stone, IAEA, INDC(NDS)-0833, 2021). A site's number counts its element's sites in the structure's order.", "Spin–orbit coupling is left out, which can move the gradients at and beside In. In our tests it moved some heavy elements' by next to nothing, and Bi's in Bi₂Se₃ by over half.", "The gradients are those of the magnetic state, whose order, uneven filling of the orbitals or slight distortion can give a site a gradient or an asymmetry that the structure's symmetry forbids. Where it makes a site's atoms differ, the largest is given. An NQR line leaves out the hyperfine field of that order, which would split it.", "The remaining notes are on the crystal's structure and ground state.", "r²SCAN can give a metal moments that are too large, or that the real one lacks, and can choose the wrong order."], "caution": "Some of these results are doubtful; see the notes after them.", "values": {"sites": {"Mo": {"Vzz_1e21_V_per_m2": 0.71, "asymmetry": 0.0, "isotope": "95Mo", "quadrupole_coupling_size_MHz": 0.38, "highest_NQR_line_MHz": 0.114}, "Mn": {"Vzz_1e21_V_per_m2": 0.22, "asymmetry": 0.0, "isotope": "55Mn", "quadrupole_coupling_size_MHz": 1.77, "highest_NQR_line_MHz": 0.531}, "In": {"Vzz_1e21_V_per_m2": -18.2, "asymmetry": 0.0, "Vzz_axis": "along c", "isotope": "115In", "quadrupole_coupling_size_MHz": 340, "highest_NQR_line_MHz": 56.6}, "C1": {"Vzz_1e21_V_per_m2": -0.03}, "C2": {"Vzz_1e21_V_per_m2": 0.47, "asymmetry": 0.0}}}, "structure": {"cell": {"a": 3.066, "c": 13.487}, "sites": [["Mo", "2d", "1/3", "2/3", 0.0857], ["Mn", "2d", "1/3", "2/3", 0.4287], ["In", "2d", "1/3", "2/3", 0.7399], ["C", "1a", 0, 0, 0], ["C", "1b", 0, 0, 0.5]], "relaxed_in": "r²SCAN", "starting_structure": "a calculated one from the Open Quantum Materials Database"}, "ground_state": {"method": "r²SCAN", "program": "dft", "energy_above_hull_meV_per_atom": 75, "magnetic_order": "ferromagnetic", "kind_of_order_is_decided_in_this_method": false}, "notes_on_the_results": {"notes": ["By Löwdin's projections, In's p orbital along the axis of Vzz holds 0.99 electrons, and the two across it 0.66 each on average. These counts move charge from anions to cations, so they compare only between sites with like neighbours, and to about 0.03 electron. In our tests such counts followed large changes of a gradient, but not always those of about 10%.", "At Mo, Mn, C1 and C2, a coarser mesh of k-points may change the gradient by up to a quarter, or by 0.04 × 10²¹ V/m² where it is small.", "At C1 the asymmetry comes out as 0.00. Only Vzz is given as a value, and it shows only that the gradient is near zero, since in a metal so small a one may be mostly the k-mesh's noise.", "The remaining notes are on the crystal's structure and ground state.", "The magnetic order is undecided, since the lowest states are too close to rank with confidence."]}, "run_times": {"this_property": ["r²SCAN single point with electric field gradients, 2 runs (8 atoms, spin-polarised): 45 s (1,764 k-points) and 67 s (4,374 k-points) on 16 vCPUs (AMD EPYC).", "r²SCAN single point (8 atoms, 972 k-points, spin-polarised): 20 s on 16 vCPUs (AMD EPYC).", "Together these used 35 vCPU-minutes."]}}